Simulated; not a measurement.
{"formula": "RbNa2AsS4", "space_group": "I-42m", "property": "spin–orbit splittings at the band edges", "method": {"name": "r²SCAN with spin–orbit coupling", "program": "dft", "known_error": "In our tests on 11 semiconductors with no atom heavier than tellurium, r²SCAN's split-off energies were typically 5% under the measured ones (in Carrier and Wei, arXiv:cond-mat/0403409), while its gaps are usually too narrow, and its spin splittings have had only one test against measurement (Sakano et al., arXiv:1205.3005)."}, "notes": ["The bands, and so the gap, were made self-consistent with spin–orbit coupling, with no atom moved.", "Coordinates of k are in the reciprocal axes of the conventional cell.", "The remaining notes are on the crystal's structure and ground state.", "The gap in r²SCAN+rVV10 is typically 20 to 30% too narrow, by our tests."], "values": {"r²SCAN_gap_without_the_coupling_eV": 2.39, "r²SCAN_gap_with_the_coupling_eV": 2.38, "valence_top_at": "zone-boundary point k = (0, 0, 1)", "conduction_bottom_at": "zone-boundary point k = (0, 0, 1)", "valence_spin_splitting_meV": 2, "valence_spin_splitting_coefficient_α_eV_Å": 0.06, "conduction_spin_splitting_meV": 0, "conduction_spin_splitting_coefficient_α_eV_Å": "under 0.05"}, "structure": {"cell": {"a": 7.115, "c": 8.306}, "sites": [["Rb", "2a", 0, 0, 0], ["Na", "4d", 0, 0.5, 0.25], ["As", "2b", 0, 0, 0.5], ["S", "8i", 0.1794, 0.1794, 0.3544]], "relaxed_in": "r²SCAN+rVV10", "starting_structure": "a calculated one from the Alexandria database"}, "ground_state": {"method": "r²SCAN+rVV10", "program": "dft", "energy_above_hull_meV_per_atom": 8, "magnetic_order": "none"}, "notes_on_the_results": {"notes": ["Without the coupling, the valence edge at the zone-boundary point k = (0, 0, 1) has three levels within 6.5 meV. With it, the second pair of levels there lies 6.4 meV lower than the first, and the third 45 meV lower. The closest fit to one threefold level has a split-off energy of 42 meV. That doesn't count as a value, since unrelated levels can fit so small an energy by chance.", "Without the coupling, the conduction edge isn't a threefold level that lies clear of the other bands, so it gets no split-off energy.", "Spins at the valence edge: the band's two branches lie 2.2 meV apart. The edge lies 0.018 Å⁻¹ from the zone-boundary point k = (0, 0, 1), where time reversal makes them meet, and under 1 meV higher than the band there. Near that point they part by 2αk, with a linear coefficient α of 0.06 eV Å across [0 0 1] and next to nothing along it. The spins turn the opposite way to k as k goes round the point, in Dresselhaus's pattern. Their component along any one axis makes up at most 50% of their squared length, with each direction of k weighted by its splitting squared.", "Spins at the conduction edge: the band's two branches lie within 1 meV of each other. Near the zone-boundary point k = (0, 0, 1) they have no splitting that is linear in k, or one with a coefficient under 0.05 eV Å."]}, "run_times": {"this_property": ["r²SCAN single point, 2 runs (8 atoms): 4 s (75 k-points) and 10 s (192 k-points) on 4 vCPUs (AMD EPYC).", "r²SCAN single point with band energies, 2 runs (8 atoms, 75 k-points): 8 s (bands at 3 k-points) and 14 s (bands at 36 k-points) on 4 vCPUs (Intel Xeon).", "r²SCAN+SOC single point with band energies (8 atoms, 75 k-points, with a search for the band edges): 49 s on 16 vCPUs (AMD EPYC).", "Together these used 15 vCPU-minutes."]}}